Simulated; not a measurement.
{"formula": "ZnWO4", "space_group": "P2/c", "property": "sound speeds, the Debye temperature, and rough estimates of the thermal conductivity", "method": {"name": "Christoffel's equation for sound, starting from the crystal as relaxed in r²SCAN+rVV10", "program": "dft", "run_in": "r²SCAN+rVV10", "by_quantity": ["Debye temperature, longitudinal speed of sound, transverse speed of sound: r²SCAN+rVV10, from the elastic constants"], "in_general": "The elastic constants, from strained cells in the ground state's own method, give the speeds and the Debye temperature. Cahill's model gives the conductivity of a glass, and Slack's formula a rough one for the crystal, with no scattering calculated and the anharmonicity guessed from Poisson's ratio. In our test on 51 measured crystals, with r²SCAN's elastic constants, Slack's was typically off by a factor of 2.6, either way. The ground state's own program gives the stresses. Our own scripts fit the elastic constants to them, and apply the published formulas."}, "values": {"longitudinal_sound_speed_of_a_polycrystal_in_km/s": 5.58, "shear_sound_speed_of_a_polycrystal_in_km/s": 2.74, "Debye_mean_of_the_sound_speeds_in_km/s": 3.05, "highest_sound_speed_in_any_direction_in_km/s": 6.28, "lowest_sound_speed_in_any_direction_in_km/s": 1.97, "acoustic_impedance_of_a_polycrystal_in_MRayl": 44.6, "Debye_temperature_from_the_elastic_constants_in_K": 410, "least_lattice_thermal_conductivity_at_300_K_by_Cahill's_model_in_W/(m_K)": 1.08, "lattice_thermal_conductivity_at_300_K_by_Slack's_formula_in_W/(m_K)": 3.6}, "structure": {"cell": {"a": 4.656, "b": 5.697, "c": 4.902, "beta": 90.47}, "sites": [["Zn", "2e", 0, 0.1787, 0.25], ["W", "2f", 0.5, 0.6834, 0.25], ["O", "4g", 0.2435, 0.1224, 0.5967], ["O", "4g", 0.2821, 0.3944, 0.064]], "relaxed_in": "r²SCAN+rVV10", "starting_structure": "a measured one from the Crystallography Open Database"}, "notes_on_the_results": {"notes": ["Sound, from the elastic constants by the DFT code's r²SCAN+rVV10: in a polycrystal 5.58 km/s lengthwise and 2.74 in shear, from a bulk modulus of 169 GPa, a shear modulus of 59.9 GPa and a density of 8.00 g/cm³. Its acoustic impedance is 44.6 MRayl.", "The three waves' speeds in km/s are 5.60, 3.08 and 2.01 along a; 5.37, 3.01 and 1.97 along b; 6.21, 3.09 and 2.99 along c. Over all directions they range from 1.97 to 6.28.", "Debye temperature: 410 K, from a mean speed of 3.05 km/s, which is over the single crystal's directions and weights the slowest waves most.", "Cahill's model gives 1.08 W/(m K) at 300 K for the conductivity that its lattice would have as a glass, which is roughly the least that it could have.", "Slack's formula gives 3.6 W/(m K) at 300 K, for 12 atoms in the primitive cell and a Grüneisen parameter of 2.06, which is only guessed from Poisson's ratio, 0.34. No scattering of phonons was calculated."]}, "run_times": {"this_calculation": ["r²SCAN+rVV10 relaxation in a fixed cell for the elastic constants, 9 runs (12 atoms, 144 k-points): from 14 s (3 steps) to 72 s (7 steps) on 16 vCPUs, summing to 6.3 min."]}}